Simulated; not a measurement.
{"title": "Ge₂H₆(g) → GeH₃* + GeH₃*, at the two atoms of one dimer (bare Si and bare Si) on otherwise H-covered Si(001)-2×1, with one Ge atom just under the site", "sort": "dissociative adsorption", "process": "epitaxy on Si from the vapour, or its doping, pretreatment or contamination", "equation": "Ge₂H₆(g) → GeH₃* + GeH₃*", "surface": "H-covered Si(001)-2×1, with one Ge atom just under the site: rows of dimers, eight to a cell. Each dangling bond bears H, except at the reacting site. The site is the two atoms of one dimer (Si and Si), which are bare. What it costs to uncover a site isn't counted. In the equation, * marks a group on the surface.", "molecules": ["digermane"], "series": [{"series": "dissociative adsorption, as a guest atom changes (reaction: Ge₂H₆(g) → GeH₃* + GeH₃*; crystal: Si; face: (001)-2×1; cover of the other sites: H; at the two atoms of one dimer (bare Si and bare Si))", "what_changes": "a guest atom", "here": "with one Ge atom just under the site"}, {"series": "dissociative adsorption, as the reaction changes (crystal: Si; face: (001)-2×1; cover of the other sites: H; a guest atom: with one Ge atom just under the site; at the two atoms of one dimer (bare Si and bare Si))", "what_changes": "the reaction", "here": "Ge₂H₆(g) → GeH₃* + GeH₃*"}], "method": {"slab": "The slab has 7 atomic layers, and was built at the bulk's r²SCAN+rVV10 lattice constants. Its lowest two layers are held, as is the underside's ending of H. The top's reconstruction and cover were chosen, and weren't tested against others. For this record DFT relaxed all but the 64 held atoms of the slab's 158 (GeSi₁₁₁H₄₆), in a periodic cell of 15.37 by 15.37 Å at 90° (2.36 nm²) that is 27.5 Å high.", "dft": "Plane-wave PAW DFT in our DFT code, with a cutoff of 510 eV (around which the plane waves fade out), the single k-point (0.25, 0.25), Gaussian smearing of 0.02 eV and a dipole correction. Each gas is one molecule in a box, at the same cutoff. Structures were converged on r²SCAN+rVV10's own forces, to 0.03 eV/Å unless a doubt says otherwise, by our optimiser, in which a learned potential only chooses the next point. Each energy is then a single point with a search for lower electronic states, magnetic ones included. The values in HSE06-D3(BJ), rev-vdW-DF2, RPBE and ωB97M-V are such single points on r²SCAN+rVV10's structures, and not those methods' own minima or saddles. RPBE has no dispersion term, so can put a state that dispersion binds, as it does a large adsorbed molecule, far too high.", "search": "Paths were searched with the potential PET-MAD (PET-MAD-S 1.6, learned from r²SCAN without spin), with D3(BJ) added. From 2 choices of reacting atoms it relaxed 337 poses with the bonds half made, tried to climb from 20 of them to saddles, and drove the bonds from 30 other starts, and found 26 paths, repeats included. 4 of the lowest paths were then tried in DFT. A path, or another reaction altogether, may exist.", "zero_point_terms": "They are harmonic, from the vibrations of 14 atoms at and around the reacting bonds, with all the others held. Each is for r²SCAN+rVV10's own states, and needn't suit a method whose value is between others.", "warnings": "The optimiser's points go through the program's interface for dynamics, which can warn of a trajectory's energy whenever the search jumps to an unrelated structure. A real change of electronic state at a given structure shows against its single point, and is then listed as a doubt."}, "known_errors": ["This sort of step missed our check against measurements. Against 3 measured activation energies of hydrides' and HCl's sticking on Si(001) and Ge(001), with zero-point terms added and the lowest of our mechanisms for each, r²SCAN+rVV10 was off by 0.33 eV on average (98% of their mean size), and too low in each. On the same structures the error was 0.26 eV (77%) in HSE06-D3(BJ), 0.21 eV (62%) in rev-vdW-DF2, 0.19 eV (57%) in RPBE. An apparent activation energy of sticking is only a rough measure of the saddle's energy from the gas.", "In 94 random steps of this kind, a second search with two to four times the tries found a path more than 0.1 eV lower, or one with no barrier, in 6, where barriers averaged 1.0 eV. Six slower ones hadn't ended, and neither search can find a mechanism that wasn't among its routes.", "On our structures, mostly of non-metals, VASP's single points repeated 133 of r²SCAN+rVV10's barriers to 0.008 eV on average (1% of their mean size), and 159 reaction energies to 0.012 eV (1%). A finer k-mesh moved such values by under 0.01 eV on average (under 1%), and by 0.17 eV at most.", "Energies are electronic ones, extrapolated to no smearing, with no zero-point, thermal or entropy terms and no spin–orbit coupling. They hold for this slab and coverage, and the slab's size wasn't varied for this case."], "reacting_bonds": {"where_the_product's_search_began": "GeH₃ goes to a surface Si atom and GeH₃ to the other", "bonds_to_form": ["Ge159–Si11", "Ge160–Si12"], "bonds_to_break": ["Ge159–Ge160"]}, "outcome": "No path for this step was found, so the barrier is unknown. One search ended thus: “It reacted in another way first.” The product is the lowest that a separate search with the potential found, relaxed by DFT.", "values": [{"quantity": "barrier", "definition": "No path was found.", "eV": null}, {"quantity": "adsorption energy", "definition": "The energy of the adsorbed complex less that of the reactants apart. It's negative where the gas binds, before it reacts. Only places near the reacting sites were searched.", "eV": {"r²SCAN+rVV10": -0.51, "HSE06-D3(BJ)": -0.69, "rev-vdW-DF2": -0.5, "RPBE": 0.21, "ωB97M-V": -0.61}, "agreement": "The slab's 4 methods with dispersion agree on the sign, and span 0.19 eV, or 37% of r²SCAN+rVV10's value. RPBE, without dispersion, has the opposite sign to r²SCAN+rVV10.", "zero_point_term_to_add_eV": {"r²SCAN+rVV10": 0.01}}, {"quantity": "reaction energy", "definition": "The energy of the surface after the step less that of the reactants apart. It's negative where the step releases energy.", "eV": {"r²SCAN+rVV10": -2.67, "HSE06-D3(BJ)": -2.87, "rev-vdW-DF2": -2.46, "RPBE": -1.85, "ωB97M-V": -2.8}, "agreement": "The slab's 4 methods with dispersion agree on the sign, and span 0.41 eV, or 15% of r²SCAN+rVV10's value. RPBE, without dispersion, has the same sign as r²SCAN+rVV10.", "zero_point_term_to_add_eV": {"r²SCAN+rVV10": 0.03}}], "states": {"about": "All of these are r²SCAN+rVV10's, unless a key names another method. An atom's number is its place in the cell, and a bonded neighbour is any atom within about 1.3 times the sum of the covalent radii, which at a saddle can be a mere contact. Energies count from the surface before the step, with any arriving gas far away. Stiff vibrations are the harmonic ones above 1300 cm⁻¹, of the atoms around the reacting bonds alone. Bader's charges are left out where their basins were doubtful, and on a slab with covalent bonds between like atoms, where their signs can mislead. Löwdin's are on another scale, and are too positive by the electrons that their orbitals miss, as their mean shows. A slab's gap and edges are those of the whole thin slab at its k-points, surface states and underside included, so they aren't the material's own. Those points omit Γ, so they can overstate even the slab's gap, and serve only to compare states. Where a molecule has no bound empty level, its LUMO is a state of its box. The dipole is the whole cell's, and is positive where its positive end is on top.", "in_order": [{"state": "the surface before the step", "is": "a minimum", "bonded_neighbours_Å": {"Si11": "Si12 2.30, Si27 2.33, Ge23 2.36", "Si12": "Si11 2.30, Si28 2.38, Si24 2.38"}, "loewdin_charges_e": {"Si11": 0.25, "Si12": -0.14, "mean of all atoms": 0.04}, "gap_eV": {"r²SCAN+rVV10": 1.23, "HSE06-D3(BJ)": 1.62}, "band_edges_from_the_vacuum_eV": {"r²SCAN+rVV10": {"highest_filled": -5.16, "lowest_empty": -3.92}, "HSE06-D3(BJ)": {"highest_filled": -5.34, "lowest_empty": -3.72}}, "dipole_e_Å": 0.14}, {"state": "the arriving gas", "is": "a molecule of Ge₂H₆", "lengths_Å": {"Ge159–Ge160": 2.4}, "stiff_vibrations_per_cm": [2136, 2141, 2145, 2146, 2155, 2156], "bonded_neighbours_Å": {"Ge159": "H166 1.52, H165 1.52, H164 1.52, Ge160 2.40", "Ge160": "H162 1.52, H163 1.52, H161 1.52, Ge159 2.40"}, "loewdin_charges_e": {"Ge159": 0.28, "Ge160": 0.28, "mean of all atoms": 0.04}, "homo_lumo_gap_eV": {"r²SCAN+rVV10": 6.99, "HSE06-D3(BJ)": 7.16}}, {"state": "the adsorbed complex", "is": "a minimum off the path, the lowest that was found with the gas whole, which may lie at another site", "energy_eV": -0.51, "lengths_Å": {"Ge159–Ge160": 2.4, "H165–Si11": 1.81, "Ge159–Si11": 3.25}, "stiff_vibrations_per_cm": [1757, 2136, 2148, 2159, 2166, 2178], "bonded_neighbours_Å": {"Si11": "H165 1.81, Si27 2.35, Si12 2.36, Ge23 2.39", "Ge159": "H164 1.52, H166 1.52, H165 1.60, Ge160 2.40", "Ge160": "H161 1.52, H163 1.52, H162 1.52, Ge159 2.40", "H165": "Ge159 1.60, Si11 1.81"}, "loewdin_charges_e": {"Si11": 0.26, "Ge159": 0.38, "Ge160": 0.29, "H165": -0.07, "mean of all atoms": 0.04}, "gap_eV": {"r²SCAN+rVV10": 1.39, "HSE06-D3(BJ)": 1.81}, "dipole_e_Å": 0.54, "other_bonds_since_the_reactants": "Si11–H165 formed"}, {"state": "the surface after the step", "is": "a minimum", "energy_eV": -2.67, "lengths_Å": {"Ge159–Si11": 2.37, "Ge160–Si12": 2.37, "Ge159–Ge160": 4.15}, "stiff_vibrations_per_cm": [2115, 2117, 2126, 2129, 2133, 2135], "bonded_neighbours_Å": {"Si11": "Si27 2.35, Si12 2.41, Ge159 2.37, Ge23 2.40", "Si12": "Si28 2.36, Si24 2.36, Si11 2.41, Ge160 2.37", "Ge159": "H164 1.53, H165 1.53, H166 1.53, Si11 2.37", "Ge160": "H162 1.53, H161 1.53, H163 1.53, Si12 2.37"}, "loewdin_charges_e": {"Si11": 0.07, "Si12": 0.04, "Ge159": 0.24, "Ge160": 0.24, "mean of all atoms": 0.04}, "gap_eV": {"r²SCAN+rVV10": 1.98, "HSE06-D3(BJ)": 2.43}, "band_edges_from_the_vacuum_eV": {"r²SCAN+rVV10": {"highest_filled": -5.38, "lowest_empty": -3.4}, "HSE06-D3(BJ)": {"highest_filled": -5.63, "lowest_empty": -3.2}}, "dipole_e_Å": 0.19}]}, "structures": {"about": "Positions in Å of the reacting groups and the atoms that hold them, with the vacuum along +z. The slab is periodic in its plane, so two bonded atoms may be printed a cell apart. The minima and saddles are r²SCAN+rVV10's.", "the surface before the step": "Si11 8.78 7.71 14.56; Si12 10.98 7.69 15.21; Ge23 7.77 5.72 13.80; Si24 11.42 5.81 13.81; Si27 7.80 9.67 13.76; Si28 11.42 9.56 13.80", "the surface after the step": "Si11 8.42 7.73 15.02; Si12 10.83 7.69 14.99; Ge23 7.78 5.77 13.79; Si24 11.42 5.76 13.76; Si27 7.81 9.62 13.76; Si28 11.43 9.61 13.77; Ge159 7.55 7.79 17.22; Ge160 11.70 7.62 17.20; H161 13.16 7.17 17.16; H162 11.62 8.98 17.87; H163 10.92 6.61 18.05; H164 7.60 6.42 17.88; H165 8.35 8.77 18.09; H166 6.10 8.26 17.19"}, "run_times": ["relaxations with the learned potential PET-MAD and D3(BJ) (158 atoms): 43 s on 8 vCPUs (Intel Xeon).", "search for the step's paths with the learned potential PET-MAD and D3(BJ), 2 runs (166 atoms): 4,021 to 7,728 s each on 16 vCPUs (AMD EPYC).", "r²SCAN+rVV10 relaxation in our DFT code, with the learned potential PET-MAD choosing the steps, 8 runs (158 to 166 atoms): 67 to 189 s each on 16 vCPUs (AMD EPYC).", "r²SCAN+rVV10 single point in our DFT code, with a search for lower electronic states, 8 runs (158 to 166 atoms): 101 to 301 s each on 16 vCPUs (AMD EPYC, Intel Xeon).", "r²SCAN+rVV10 relaxation of a molecule in our DFT code, with the learned potential PET-MAD choosing the steps (8 atoms): 21 s on 8 vCPUs (AMD EPYC).", "r²SCAN+rVV10 single point of a molecule in our DFT code, with a search for lower electronic states (8 atoms): 20 s on 8 vCPUs (AMD EPYC).", "r²SCAN+rVV10 search for saddles and their ends in our DFT code, with the learned potential PET-MAD choosing the steps, 2 runs (166 atoms): 9,391 to 13,298 s each on 16 vCPUs (AMD EPYC).", "search for the lowest product with the learned potential PET-MAD and D3(BJ) (166 atoms): 299 s on 16 vCPUs (Intel Xeon).", "rev-vdW-DF2 single point of a molecule in our DFT code, with a search for lower electronic states (8 atoms): 14 s on 8 vCPUs (AMD EPYC).", "RPBE single point of a molecule in our DFT code, with a search for lower electronic states (8 atoms): 6 s on 8 vCPUs (AMD EPYC).", "HSE06-D3(BJ) single point of a molecule in our DFT code, with a search for lower electronic states (8 atoms): 18 s on 8 vCPUs (AMD EPYC).", "ωB97M-V single point of a molecule in our DFT code, with a search for lower electronic states (8 atoms): 39 s on 8 vCPUs (AMD EPYC).", "rev-vdW-DF2 single point in our DFT code, with a search for lower electronic states, 4 runs (158 to 166 atoms): 67 to 119 s each on 16 vCPUs (AMD EPYC).", "RPBE single point in our DFT code, with a search for lower electronic states, 4 runs (158 to 166 atoms): 47 to 88 s each on 16 vCPUs (AMD EPYC).", "HSE06-D3(BJ) single point in our DFT code, with a search for lower electronic states, 4 runs (158 to 166 atoms): 21 to 26 s each on one H200.", "ωB97M-V single point in our DFT code, with a search for lower electronic states, 4 runs (158 to 166 atoms): 72 to 82 s each on one H200.", "r²SCAN+rVV10 force constants by finite differences in our DFT code, 4 runs (158 to 166 atoms): 369 to 1,972 s each on 16 vCPUs (AMD EPYC, Intel Xeon).", "r²SCAN+rVV10 force constants by finite differences in our DFT code (8 atoms): 106 s on 8 vCPUs (AMD EPYC)."]}